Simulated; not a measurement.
{"formula": "RbTi4O8", "space_group": "Cm", "property": "magnetic ground state among collinear orders", "method": {"name": "r²SCAN+U (U = 1.4 eV on Ti)", "program": "dft", "known_error": "On oxides and halides with a U in our tests, it told rightly whether a magnet has a net moment or is an antiferromagnet in 158 of 184, missed measured ordered moments by 0.3 μB on average, and gave an order to 10 of 11 that really have none. Its competing phases and elements may have used any of our builds. Put on one zero, their energies agreed within 0.13 meV per atom in nine of ten, but about one magnetic run in fifty ended in another state."}, "notes": ["The moments are spins alone, and a site's is that within a sphere whose radius is about 0.4 of its atom's shortest bond.", "A label such as Ti2 counts that element's sites, in the structure's order.", "A U can give moments to a compound with one d electron that really has none, as it does the metal SrVO₃, and VO₂, whose ions really pair.", "With a U, an order of the d orbitals can distort a crystal far more than it really does."], "caution": "Some of these results are doubtful; see the notes after them.", "values": {"magnetic_order": "antiferromagnetic", "kind_of_order_is_decided_in_this_method": false, "net_moment_μB_per_formula_unit": 0.0, "site_moments_μB": {"Ti2": [0.59, -0.59]}, "list_of_orders": [{"order": "parallel spins", "energy_meV_per_magnetic_atom": 0}, {"order": "spins opposed in none of the Ti–Ti pairs at 3.00 Å, all at 3.04 Å and none at 3.56 Å", "energy_meV_per_magnetic_atom": 7.3}, {"order": "spins opposed in none of the Ti–Ti pairs at 3.00 Å, half at 3.04 Å and half at 3.56 Å", "energy_meV_per_magnetic_atom": 8.2}, {"order": "spins opposed in none of the Ti–Ti pairs at 3.00 Å, none at 3.04 Å and half at 3.56 Å", "energy_meV_per_magnetic_atom": 9.3}, {"order": "spins opposed in all of the Ti–Ti pairs at 3.00 Å and half at 3.56 Å", "energy_meV_per_magnetic_atom": 117}]}, "structure": {"cell": {"a": 14.293, "b": 3.024, "c": 10.153, "beta": 134.36}, "sites": [["Rb", "2a", 0, 0, 0], ["Ti", "2a", 0.147, 0, 0.4854], ["Ti", "2a", 0.3349, 0, 0.1805], ["Ti", "2a", 0.6631, 0, 0.8211], ["Ti", "2a", 0.8467, 0, 0.5109], ["O", "2a", 0.0371, 0, 0.7014], ["O", "2a", 0.2903, 0, 0.942], ["O", "2a", 0.3341, 0, 0.3751], ["O", "2a", 0.3437, 0, 0.6359], ["O", "2a", 0.6587, 0, 0.3642], ["O", "2a", 0.665, 0, 0.6238], ["O", "2a", 0.6953, 0, 0.0343], ["O", "2a", 0.9663, 0, 0.2937]], "relaxed_in": "r²SCAN+U (U = 1.4 eV on Ti)", "starting_structure": "a calculated one from the Alexandria database"}, "ground_state": {"method": "r²SCAN+U", "program": "dft", "energy_above_hull_meV_per_atom": 2}, "notes_on_the_results": {"notes": ["As its structure relaxed, its spins took another pattern, or gathered on other atoms, than in any order that was first compared. In most such crystals with a gap, another of our runs found a state with parallel spins that lay nearly as low, or lower. So its lead over parallel spins may not measure their coupling, and the kind of order isn't decided.", "By their coarse meshes of k-points, the list's energies can be several meV off.", "The crystal's relaxation began in space group I4/m with 13 atoms in the primitive cell, and didn't keep that symmetry.", "Spins are opposed in all of the Ti2–Ti2 pairs at 3.02 Å. The spins form alternating (110) layers, 2.9 Å apart.", "This is the lowest state found from ten collinear starts. The list's distances and energies, per magnetic atom, are from rougher runs with fewer k-points, on the structure relaxed from parallel spins. The order that ends lowest has all at 3.00 Å opposed. With the two compared states relaxed and with the full k-points, this state lies 15.4 meV per magnetic atom below parallel spins. The list leaves out further states, from +10.5 up. The atoms that count as magnetic here are 1/4 of the Ti.", "This order ends lower than any in the list, after a relaxation that shifts atoms by up to 0.08 Å.", "The electrons with a U may settle in several states, and this is the lowest that a search found in this cell. The orbitals with a U have less symmetry than the starting structure, and the atoms were free to follow."]}}